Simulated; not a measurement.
{"formula": "Mn3Rh4Sn", "space_group": "I4/mmm", "property": "orbital make-up of the electronic states", "method": {"name": "r²SCAN, with Löwdin's projections of the states", "program": "our DFT code", "known_error": "In our tests on 61 crystals, our DFT code and VASP agreed within 0.05 eV on a centre and 1 point on a share nine times in ten, but another choice of orbitals often changes a share by 10 to 60% of itself, and typically moves a centre by 0.1 eV, or by 0.3 for an early metal's d and 0.7 for a metal's p."}, "notes": ["Our DFT code projects the states on free atoms' orbitals, made orthogonal by Löwdin's method, and our own script averages over energy, so counts and shares are approximate.", "A shell's centre is the mean energy of the middle 80% of its filled states, over all its element's atoms, and its marks are the means around their 10% and 90% points. Its count includes its share of the bonds, so a formally empty shell has one too.", "Energies are from the Fermi level, and states are counted down to −12 eV, or −17 for Sn 5s and Sn 5p. A shell may have gaps between its marks, so its centre is a mean and needn't be a level. Weight in a distant band can pull a mark far out, and the centre too.", "Densities of states are of both spins, and are converged to about 5%, except beside narrow peaks and in dips. Those at the Fermi level are averaged over about 0.1 eV, so beside a steep edge they take in its tail.", "The rest of the states lies in shells that aren't named, such as most elements' outer s, or in no orbital, as between the atoms. Most metals' empty p shells aren't projected on, so their neighbours' counts and shares take in part of that weight.", "These states are calculated without spin–orbit coupling, which would split Sn 5p.", "The remaining notes are on the crystal's structure and ground state.", "r²SCAN can give a metal moments that are too large, or that the real one lacks, and can choose the wrong order.", "r²SCAN's large moments on Mn made several metals' volumes over 5% too large in our tests."], "values": {"filled_shells": {"Mn 3d": {"electrons_per_atom": 5.5, "centre_eV": -2.55, "lower_mark_eV": -4.4, "upper_mark_eV": -0.8}, "Rh 4d": {"electrons_per_atom": 8.5, "centre_eV": -2.39, "lower_mark_eV": -4.4, "upper_mark_eV": -0.7}, "Sn 5s": {"electrons_per_atom": 1.3, "centre_eV": -8.41, "lower_mark_eV": -9.6, "upper_mark_eV": -3.0}, "Sn 5p": {"electrons_per_atom": 2.8, "centre_eV": -4.06, "lower_mark_eV": -5.9, "upper_mark_eV": -1.1}}, "states_at_the_fermi_level_per_eV_per_atom": 0.47, "mean_states_per_eV_per_atom_in_ranges_from_the_fermi_level": {"−1.5 to 0 eV": 1.28, "−0.3 to 0 eV": 0.86, "0 to 0.3 eV": 0.27, "0 to 1.5 eV": 0.3}, "shares_at_the_fermi_level_percent": {"Rh 4d": 49, "Mn 3d": 34, "Sn 5p": 4, "Sn 5s": 1, "the rest": 12}, "states_at_the_fermi_level_per_eV_per_atom_of_its_element": {"Mn 3d": 0.43, "Rh 4d": 0.47, "Sn 5s": 0.025, "Sn 5p": 0.15}}, "structure": {"cell": {"a": 4.357, "c": 12.341}, "sites": [["Mn", "2a", 0, 0, 0], ["Mn", "4e", 0, 0, 0.2482], ["Rh", "8g", 0, 0.5, 0.1275], ["Sn", "2b", 0, 0, 0.5]], "relaxed_in": "r²SCAN", "starting_structure": "a calculated one from the Alexandria database"}, "ground_state": {"method": "r²SCAN", "program": "our DFT code", "energy_above_hull_meV_per_atom": 0, "magnetic_order": "ferromagnetic"}, "notes_on_the_results": {"notes": ["Within 1.5 eV of the Fermi level the density of states, per eV and atom and averaged over about 0.1 eV, is highest (2.15) at the lower end of that range. Within 1.5 eV of the Fermi level it is lowest (0.13) at +0.45 eV."]}, "run_times": {"this_property": ["Our DFT code, r²SCAN single point with density of states (8 atoms, 9×9×9 k-mesh, 16×16×16 k-mesh for the density of states, spin-polarised): 44 s on 16 vCPUs (AMD EPYC)."]}}